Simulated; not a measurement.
{"formula": "CuPdTeO6", "space_group": "C2/c", "property": "orbital make-up of the electronic states", "method": {"name": "r²SCAN+U (U = 3 eV on Cu), with Löwdin's projections of the states", "program": "our DFT code", "known_error": "In our tests on eleven compounds of Cr to Ni, VASP's U, which acts on other orbitals than our DFT code's, gave the d states 1 to 9 points more of the valence edge, in one made the lowest empty state another band's, and moved the d states' centre up by up to 0.4 eV and the anion's p down by up to 0.6 in the five where those were compared, while another choice of orbitals often changes a share by 10 to 60% of itself."}, "notes": ["Our DFT code projects the states on free atoms' orbitals, made orthogonal by Löwdin's method, and our own script averages over energy, so counts and shares are approximate.", "A shell's centre is the mean energy of the middle 80% of its filled states, over all its element's atoms, and its marks are the means around their 10% and 90% points. Its count includes its share of the bonds, so a formally empty shell has one too.", "What a shell has below the lowest energy that is counted, as in the 2s bands of N, O and F, is left out, so its count can be short.", "Energies are from the valence-band top, and states are counted down to −12 eV, or −17 for Te 5s. A shell may have gaps between its marks, so its centre is a mean and needn't be a level. Weight in a distant band can pull a mark far out, and the centre too.", "The U lowers the filled states of the shell that it acts on and raises the empty ones, so these figures depend on its size.", "The shares of the highest filled and the lowest empty state are means over any states that are degenerate with them. Those within 0.3 eV can differ, since a flatter band nearby can outweigh that state.", "The rest of the states lies in shells that aren't named, such as most elements' outer s, or in no orbital, as between the atoms. Most metals' empty p shells aren't projected on, so their neighbours' counts and shares take in part of that weight.", "These states are calculated without spin–orbit coupling, which would split Te 5p.", "The remaining notes are on the crystal's structure and ground state.", "In our tests on ten oxides and oxychlorides of divalent Cu, the gap in r²SCAN with a U missed measured ones by 0.4 eV on average, and was from 1.0 too narrow to 0.4 too wide.", "r²SCAN+U can choose the wrong magnetic order, or give one to a crystal that really has none.", "Where Cu is beyond divalent, the gap and the moments can be false: r²SCAN with a U gave both to LaCuO₃, whose films are paramagnetic metals (Wang et al., arXiv:2504.07369, 2025).", "With a U, an order of the d orbitals can distort a crystal far more than it really does."], "caution": "The crystal's structure or ground state is in some doubt; see the notes after the results.", "structure": {"cell": {"a": 5.016, "b": 8.946, "c": 8.957, "beta": 94.58}, "sites": [["Cu", "4a", 0, 0, 0], ["Pd", "4e", 0, 0.3392, 0.25], ["Te", "4e", 0, 0.6725, 0.25], ["O", "8f", 0.1631, 0.491, 0.8706], ["O", "8f", 0.1826, 0.1731, 0.8698], ["O", "8f", 0.1939, 0.1793, 0.3663]], "relaxed_in": "r²SCAN+U (U = 3 eV on Cu)", "starting_structure": "a calculated one from the Alexandria database"}, "values": {"filled_shells": {"Cu 3d": {"electrons_per_atom": 9.1, "centre_eV": -3.88, "lower_mark_eV": -5.8, "upper_mark_eV": -1.9}, "Pd 4d": {"electrons_per_atom": 7.8, "centre_eV": -3.94, "lower_mark_eV": -6.7, "upper_mark_eV": -0.8}, "Te 5s": {"electrons_per_atom": 0.7, "centre_eV": -9.85, "lower_mark_eV": -10.3, "upper_mark_eV": -5.6}, "Te 5p": {"electrons_per_atom": 1.2, "centre_eV": -5.92, "lower_mark_eV": -7.2, "upper_mark_eV": -2.7}, "O 2p": {"electrons_per_atom": 4.9, "centre_eV": -3.25, "lower_mark_eV": -6.6, "upper_mark_eV": -0.8}}, "shares_within_0.3_eV_of_the_valence_band_top_percent": {"O 2p": 77, "Pd 4d": 19, "Cu 3d": 2, "the rest": 2}, "shares_within_0.3_eV_of_the_conduction_band_bottom_percent": {"Cu 3d": 59, "O 2p": 21, "Pd 4d": 11, "Te 5p": 1, "Te 5s": 1, "the rest": 7}, "shares_of_the_highest_filled_state_percent": {"O 2p": 80, "Pd 4d": 18, "Cu 3d": 1, "the rest": 1}, "shares_of_the_lowest_empty_state_percent": {"Cu 3d": 58, "O 2p": 20, "Pd 4d": 12, "Te 5s": 2, "Te 5p": 1, "the rest": 8}}, "ground_state": {"method": "r²SCAN+U", "program": "our DFT code", "energy_above_hull_meV_per_atom": 15, "magnetic_order": "antiferromagnetic"}, "notes_on_the_results": {"notes": ["The remaining notes are on the crystal's structure and ground state.", "The crystal's relaxation began in space group P-31c with 18 atoms in the primitive cell, and didn't keep that symmetry.", "The electrons with a U may settle in several states, and this is the lowest that a search found in this cell."]}, "run_times": {"this_property": ["Our DFT code, r²SCAN+U single point with density of states (36 atoms, 45 k-points, 539-point k-mesh for the density of states, spin-polarised): 3.3 min on 16 vCPUs (AMD EPYC)."]}}